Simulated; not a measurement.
{"formula": "TbPaSe4", "space_group": "C2/m", "property": "Bader charges", "method": {"name": "r²SCAN+rVV10, with Bader's analysis of the density", "program": "our DFT code", "known_error": "In our tests on ten compounds of lanthanides with 4f in the core, our DFT code's charge on the lanthanide was 0.03 to 0.08 e higher than VASP's, and no other element's differed by more."}, "notes": ["Sites are numbered by element in the order of the structure's list, and are given only where an element's atoms differ by 0.05 e or more.", "A Bader charge is not an oxidation state: in a salt it's usually smaller, and in an alloy it also counts how the atoms share the space.", "Our own script averages the atoms' charges, and gives any maximum of the density on a bond between two like atoms of a non-metal or metalloid to those atoms.", "The values leave out spin–orbit coupling.", "The remaining notes are on the crystal's structure and ground state.", "Few compounds of Pa have been made, so a missing competing phase is likelier than usual.", "Tb is calculated as trivalent, with its 4f electrons held in the core, so their moment and levels are left out. Its PAW file is pslibrary's, regenerated with an added f projector that was set by agreement with VASP.", "The gap in r²SCAN+rVV10 is typically 20 to 30% too narrow, by our tests.", "With spin–orbit coupling a gap in r²SCAN+rVV10 is usually too narrow, so it needn't be nearer the real one than the gap without.", "The ground state's values with spin–orbit coupling are our DFT code's without it, plus the changes that VASP finds in r²SCAN, since our DFT code can't add it with our PAW files that hold 4f electrons in the core."], "caution": "The crystal's structure or ground state is in some doubt; see the notes after the results.", "values": {"mean_charges_e": {"Tb": 1.87, "Pa": 2.17, "Se": -1.01}, "charges_of_unlike_sites_e": {"Se1": -0.98, "Se2": -1.04}, "mean_basin_volumes_Å3": {"Tb": 17.1, "Pa": 20.0, "Se": 36.0}}, "structure": {"cell": {"a": 14.24, "b": 4.163, "c": 7.081, "beta": 120.29}, "sites": [["Tb", "2a", 0, 0, 0], ["Pa", "2d", 0, 0.5, 0.5], ["Se", "4i", 0.1242, 0, 0.7811], ["Se", "4i", 0.3778, 0, 0.6981]], "relaxed_in": "r²SCAN+rVV10", "starting_structure": "a calculated one from the Alexandria database"}, "ground_state": {"method": "r²SCAN+rVV10", "program": "our DFT code", "energy_above_hull_meV_per_atom": 30, "magnetic_order_without_4f_moments": "none"}, "notes_on_the_results": {"notes": ["The remaining notes are on the crystal's structure and ground state.", "The ground state's band edges weren't searched for again with spin–orbit coupling, so its gap with that may be too wide."]}, "run_times": {"this_property": ["Our DFT code, r²SCAN+rVV10 single point with Bader charges (6 atoms, 225 k-points): 62 s on 4 vCPUs (Intel Xeon)."]}}